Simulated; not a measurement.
{"formula": "Zr2CrNi9", "space_group": "P4/mmm", "property": "magnetocrystalline anisotropy and orbital moments", "method": {"name": "r²SCAN with spin–orbit coupling, in the projected form, by second variation, summed by tetrahedra", "program": "dft", "known_error": "On 20 ferromagnetic metals in our tests, given their measured structures and orders, it had the measured easy direction for 16 and the anisotropy constant within a factor of two for 10, but another order can reverse its sign. r²SCAN has no unique form for spins that can tilt. On 60 random magnets with small cells, in the DFT code but with smearing, older PAW data and coarser k-meshes, the spin–orbit part in its multicollinear form, which we trust less, differed from the projected form's by a median of 21%, and had the other sign for 6. In the projected form, second variation came within 10% of self-consistent runs for 56 of the 58 of those that had both."}, "notes": ["The anisotropy is for 0 K, and includes the dipolar energy. We haven't tested the orbital moments against measurements.", "An element's sites are numbered as they come in the structure.", "The remaining notes are on the crystal's structure and ground state.", "r²SCAN puts the magnetic metals Cr, Fe and Co too low in energy beside many of their compounds, so one that has been made can seem unstable, most of all where that element is among its competing phases.", "r²SCAN can give a metal moments that are too large, or that the real one lacks, and can choose the wrong order."], "values": {"anisotropy_constant_MJ_per_m3": -0.52, "anisotropy_energy_meV_per_magnetic_atom": -0.47, "easy_plane_at_right_angles_to": "c", "direction_is_clear_of_the_k_point_error": true, "spin_magnetisation_T": 0.2, "orbital_moments_μB": {"spins along c": {"Cr": 0.005, "Ni1": 0.023, "Ni3": 0.002}, "spins along a": {"Cr": 0.011, "Ni1": 0.023, "Ni3": 0.002}}}, "structure": {"cell": {"a": 3.671, "c": 10.896}, "sites": [["Zr", "2g", 0, 0, 0.3265], ["Cr", "1a", 0, 0, 0], ["Ni", "1c", 0.5, 0.5, 0], ["Ni", "2e", 0, 0.5, 0.5], ["Ni", "2h", 0.5, 0.5, 0.3289], ["Ni", "4i", 0, 0.5, 0.1557]], "relaxed_in": "r²SCAN", "starting_structure": "a calculated one from the Alexandria database"}, "ground_state": {"method": "r²SCAN", "program": "dft", "energy_above_hull_meV_per_atom": 61, "magnetic_order": "ferromagnetic"}, "notes_on_the_results": {"notes": ["Spin–orbit coupling is added to the collinear state by second variation. In r²SCAN the spin moments within atomic spheres are Cr 2.66, Ni1 −0.19 μB.", "The spins lie in the plane at right angles to c. Along c they cost 0.47 meV per magnetic atom more, so K = −0.52 MJ/m³, to within about 0.19 from the k-points and how they are summed.", "In meV per magnetic atom, the energy along a less that along c is made of −0.104 from spin–orbit coupling in second variation with smearing, −0.341 from removing the smearing and −0.030 from the dipolar fields between the atoms (without a sample's shape). Half the change in each element's spin–orbit energy is Zr −0.034, Cr +0.045, Ni −0.109. That splits what two elements cause together equally between them, and would add up to the first part if second order were exact. The shares leave out what removing the smearing adds, so they are at best a rough guide to which element causes the anisotropy.", "Orbital moments are means over a site's atoms, projected on orthogonalised (Löwdin) atomic orbitals, in second variation, and positive where parallel to the atom's spin.", "The anisotropy field 2|K|/M would be 6.6 T, but no field, magnetic hardness or energy product is given as a value where μ₀M is under 0.2 T.", "The dipolar part is summed over the spin density of the run without spin–orbit coupling. It leaves out each atom's field on itself, taking an atom to be all the points that lie nearest to it.", "In its projected form, r²SCAN sees the spin density only along the direction that is being tested, so a tilt of the spins away from that direction has no exchange field.", "The finest k-mesh has 7,776 points. The directions' energies are summed on it by tetrahedra, which have no smearing but converge more slowly with the k-mesh. The density, the spin and orbital moments and the elements' shares have a Gaussian smearing of 0.1 eV. The PAW data and the cutoff, of 528 eV, are the defaults of the DFT code."]}, "run_times": {"this_property": ["r²SCAN single point (12 atoms, 288 k-points, spin-polarised): 20 s on 4 vCPUs (Intel Xeon).", "NumPy and SciPy, dipolar sum over the spin density: 4 s on 4 vCPUs (Intel Xeon).", "r²SCAN single point with force-theorem magnetic anisotropy, continued from the converged state, 2 runs (12 atoms, 288 k-points, spin-polarised): 4.5 min (2,304-point k-mesh for the non-self-consistent bands) and 11 min (7,776-point k-mesh for the non-self-consistent bands) on 4 vCPUs (Intel Xeon).", "Together these used 62 vCPU-minutes."]}}